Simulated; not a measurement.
{"formula": "Pb2TiO4", "space_group": "Pnma", "property": "lattice thermal conductivity", "of": {"temperature_K": 300}, "method": {"name": "harmonic phonons by finite displacements in r²SCAN", "program": "Our DFT code for the forces and phonopy 4.13 for the interpolation, with our own scripts for the force constants and sums", "known_error": "In our tests of r²SCAN, 11 of 136 crystals with a measured structure had an imaginary mode, and in 7 crystals whose lowest mode was at 20i to 73i cm⁻¹, VASP's lay within 9 cm⁻¹ of it."}, "notes": ["The vibrations are calculated without spin–orbit coupling, which can shift them with such heavy atoms.", "The remaining notes are on the crystal's structure and ground state.", "The gap in r²SCAN is typically 20 to 30% too narrow, by our tests.", "With spin–orbit coupling a gap in r²SCAN is usually too narrow, so it needn't be nearer the real one than the gap without."], "caution": "Some of these results are doubtful; see the notes after them.", "structure": {"cell": {"a": 11.866, "b": 7.437, "c": 5.643}, "sites": [["Pb", "4a", 0, 0, 0], ["Pb", "4c", 0.2194, 0.25, 0.4924], ["Ti", "4c", 0.4015, 0.25, 0.9314], ["O", "4c", 0.0416, 0.25, 0.708], ["O", "4c", 0.4111, 0.25, 0.2548], ["O", "8d", 0.1672, 0.5589, 0.2909]], "relaxed_in": "r²SCAN", "starting_structure": "a calculated one from the Alexandria database"}, "values": {"conductivity_W_per_m_K": null}, "ground_state": {"method": "r²SCAN", "program": "our DFT code", "energy_above_hull_meV_per_atom": 104, "magnetic_order": "none"}, "notes_on_the_results": {"notes": ["No conductivity was calculated, since the Boltzmann equation needs every phonon to be real.", "There are imaginary modes at 8 of the 8 wavevectors that were calculated. The lowest calculated mode is 96i cm⁻¹ at Γ. It has 76% of its kinetic energy on O and 20% on Pb. O moves furthest. So the crystal would distort at 0 K, unless zero-point motion prevents it. Heat can make such a structure stable, which harmonic phonons can't show.", "The remaining notes are on the crystal's structure and ground state.", "Another structure of this formula, one built by analogy in space group P4_2/mbc, lies 84 meV per atom below the crystal."]}, "run_times": {"this_property": ["Our DFT code, r²SCAN single point (28 atoms, 32 k-points): 26 s on 4 vCPUs (AMD EPYC).", "Our DFT code, r²SCAN single point, 114 runs: from 12 s (28 atoms, 32 k-points) to 43 s (56 atoms, 16 k-points) on 16 vCPUs (AMD EPYC), summing to 54 min.", "Our DFT code, r²SCAN DFPT permittivity and Born charges with their ground state (28 atoms, 16 k-points, further k-points of its own for the field's response): 44 s on 16 vCPUs (AMD EPYC).", "phonopy, phonon spectrum and thermal properties from given force constants (28 atoms): 8 s on 4 vCPUs (Intel Xeon).", "phonopy, phonon density of states from given force constants (28 atoms): 3 s on 4 vCPUs (Intel Xeon).", "Together these used 15 vCPU-hours."]}}